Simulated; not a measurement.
{"formula": "Ca2Mg3Sn4", "space_group": "Cmce", "property": "electric field gradients and quadrupole couplings", "method": {"name": "r²SCAN", "program": "dft", "known_error": "In our tests on 74 crystals, 83 quadrupole couplings of various elements lay typically 10% from the measured ones, and within 25% four times in five, though small ones can be far off."}, "notes": ["The gradients are for atoms at rest. Vzz is the tensor's principal value of largest size. A coupling is the size of eQVzz/h, for the isotope's tabulated quadrupole moment Q (Stone, IAEA, INDC(NDS)-0833, 2021). A site's number counts its element's sites in the structure's order.", "Spin–orbit coupling is left out, which can move the gradients at and beside Sn. In our tests it moved some heavy elements' by next to nothing, and Bi's in Bi₂Se₃ by over half."], "caution": "Some of these results are doubtful; see the notes after them.", "values": {"sites": {"Ca": {"Vzz_1e21_V_per_m2": 0.5, "asymmetry": 0.92, "isotope": "43Ca", "quadrupole_coupling_size_MHz": 0.496, "highest_NQR_line_MHz": 0.097}, "Mg1": {"Vzz_1e21_V_per_m2": 1.53, "asymmetry": 0.51, "Vzz_axis": "towards a neighbouring Sn", "isotope": "25Mg", "quadrupole_coupling_size_MHz": 7.35, "highest_NQR_line_MHz": 2.11}, "Mg2": {"Vzz_1e21_V_per_m2": -0.41, "asymmetry": 0.18, "Vzz_axis": "along b (towards a neighbouring Sn)", "isotope": "25Mg", "quadrupole_coupling_size_MHz": 1.99, "highest_NQR_line_MHz": 0.593}, "Sn1": {"Vzz_1e21_V_per_m2": 15.3, "asymmetry": 0.04}, "Sn2": {"Vzz_1e21_V_per_m2": -5.55, "asymmetry": 0.81}}}, "structure": {"cell": {"a": 6.393, "b": 17.043, "c": 8.684}, "sites": [["Ca", "8f", 0, 0.1105, 0.4127], ["Mg", "4a", 0, 0, 0], ["Mg", "8e", 0.25, 0.2821, 0.25], ["Sn", "8e", 0.25, 0.451, 0.25], ["Sn", "8f", 0, 0.1838, 0.0403]], "relaxed_in": "r²SCAN", "starting_structure": "a calculated one from the Alexandria database"}, "ground_state": {"method": "r²SCAN", "program": "dft", "energy_above_hull_meV_per_atom": 123, "magnetic_order": "none"}, "notes_on_the_results": {"notes": ["At Ca, Sn1 and Sn2, a coarser mesh of k-points may change the gradient by up to a quarter, or by 0.04 × 10²¹ V/m² where it is small.", "Where the asymmetry is near 1, Vzz's sign and axis say little."]}, "run_times": {"this_property": ["r²SCAN single point with electric field gradients, 2 runs (18 atoms): 23 s (192 k-points) and 33 s (400 k-points) on 16 vCPUs (Intel Xeon)."]}}